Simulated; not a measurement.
{"formula": "Mg2SiS4", "space_group": "Pnma", "property": "point defect", "of": {"defect": "N on S's site", "site": ["S", "4c", 0.065, 0.25, 0.739]}, "method": {"name": "HSE06 supercell at one k-point, with the atoms held where r²SCAN left them after a search in PBEsol, and corrected for its size", "program": "VASP 6.6.1, with our DFT code for the band gap and the permittivities, and pydefect 0.10.1 for the correction", "known_error": "Only two deep acceptors' levels were checked, which were 0.06 and 0.13 eV deeper than measured; it binds localised holes less deeply than our study in r²SCAN, by up to 2 eV in the widest gaps."}, "notes": ["Only the nearest neighbours are listed, so longer bonds may be left out.", "The remaining notes are on the crystal's structure and ground state.", "The gap in r²SCAN is typically 20 to 30% too narrow, by our tests."], "caution": "Some of these results are doubtful; see the notes after them.", "structure": {"cell": {"a": 12.722, "b": 7.434, "c": 5.926}, "sites": [["Mg", "4a", 0, 0, 0], ["Mg", "4c", 0.2312, 0.25, 0.4927], ["Si", "4c", 0.4105, 0.25, 0.9059], ["S", "4c", 0.065, 0.25, 0.739], ["S", "4c", 0.4078, 0.25, 0.2611], ["S", "8d", 0.1661, 0.5242, 0.2533]], "relaxed_in": "r²SCAN", "starting_structure": "a calculated one from the Materials Project"}, "values": {"host_band_gap_eV": 4.03, "stable_charges": null, "transition_levels": [{"charges": "+1/0", "above_valence_band_eV": null, "below_conduction_band_eV": null}, {"charges": "0/-1", "above_valence_band_eV": null, "below_conduction_band_eV": null}]}, "ground_state": {"method": "r²SCAN", "program": "our DFT code", "energy_above_hull_meV_per_atom": 0, "magnetic_order": "none"}, "notes_on_the_results": {"notes": ["Charges from +3 to −1 were calculated, in a supercell of 56 atoms whose images lie 9.5 Å apart. There, at one mean-value k-point, away from Γ, VASP relaxed 16 defect structures with PBEsol, and then, with r²SCAN, the best at each charge that the defect held. A relaxation stops, often at its first step in the second functional, once it is predicted to gain under 4 meV more in the first or 8 meV in the second, and that gain is counted. One that runs out of steps may have up to 50 meV left. The size correction (after Kumagai and Oba) uses a static permittivity of 8.5 to 9.5 by axis. Of three sites it is on the one that is lowest at a charge of −1, by 0.07 and 0.25 eV in PBEsol. Its other charges were started only there, and on another site its levels may differ.", "VASP then ran HSE06 on four of the defect's structures and on the perfect cell, with the atoms held. Those are the states that were stable in r²SCAN or might become so, and the hybrid hasn't tested any other charge. The valence-band top is the perfect cell's highest level, moved by r²SCAN's step from its k-point to the true top, and the gap of 4.0 eV is HSE06's by our DFT code.", "As the Fermi level rises through the gap, the defect's charge seems to go from +1 to 0, then −1. (+1/0) isn't settled: at a charge of 0, the study in r²SCAN, with self-interaction taken out, traps its hole, and the hybrid binds it less than that study does, and by under 0.6 eV if at all, on a structure from that study. The charge of +1 may not be stable at all, since the state at a charge of 0 may lie lower. (0/−1) isn't settled: at a charge of 0, the study in r²SCAN, with self-interaction taken out, traps its hole, and the hybrid binds it less than that study does, and by under 0.6 eV if at all, on a structure from that study. Whatever that state's energy, the charges +1 and −1 cross 0.59 eV above the valence-band top and 3.44 eV below the conduction-band bottom, so the acceptor level is at least that deep.", "Counting from the valence-band top, the study from r²SCAN's energies, in the same gap, has (+1/0) unsettled at 0.10 eV; (0/−1) at 0.94 eV. That study's energy at a charge of 0 isn't plain r²SCAN's, whose self-interaction tends to spread a carrier. The trapped hole's energy is taken from its orbital, as calculated in the same structure without that carrier.", "At a charge of −1, it has 1 Si at 1.70 Å and 3 Mg at 2.06 to 2.14 Å, where S had 1 Si at 2.14 Å and 3 Mg at 2.56 Å, and lies 0.3 Å off the site, and one Mg atom has moved 0.8 Å towards the defect's site. At a charge of +1, it has 1 Si at 1.69 Å, 1 S at 1.84 Å and 1 Mg at 2.00 Å, where S had 1 Si at 2.14 Å and 3 Mg at 2.56 Å (of which 2 Mg are now 3.47 to 4.18 Å away), and lies 1.7 Å off the site.", "With self-interaction taken out, the study in r²SCAN traps a hole 0.94 eV from the valence-band top, at a charge of 0. Methods can differ by half an eV or more on such a carrier, even on one structure.", "These further numbers aren't settled. A state at a charge of 0 isn't counted, since a carrier is bound less than in r²SCAN with its self-interaction taken out. If it is counted, then by HSE06's own states, at +1, 0 and −1, (+1/0) lies 0.58 eV above the valence-band top, and (0/−1) lies 0.59 eV above the valence-band top.", "HSE06 often makes so wide a gap too narrow, by a few tenths of an eV or, in the widest, by over 2 eV, so levels may lie further from one edge or both than is given, and one just inside the true gap may be missed."]}, "run_times": {"this_property": ["Our DFT code, r²SCAN single point (28 atoms, 16 k-points): 14 s on 4 vCPUs (AMD EPYC).", "Our DFT code, HSE06 single point (28 atoms, 18 k-points): 57 s on 32 vCPUs (AMD EPYC).", "Our DFT code, r²SCAN single point with band energies (28 atoms, 40 k-points, bands at 4 k-points): 11 s on 16 vCPUs (AMD EPYC).", "Our DFT code, r²SCAN DFPT Γ-point phonons, permittivity and Born charges with their ground state (28 atoms, 16 k-points, further k-points of its own for the field's response): 87 s on 16 vCPUs (AMD EPYC).", "pydefect, finite-size charge corrections, 26 runs: 2 to 4 s each on 4 vCPUs, summing to 67 s.", "Its runs, timed or not, include those on the perfect crystal, and the semilocal search for the defect's structures."]}}